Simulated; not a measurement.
{"formula": "Ti4O7", "space_group": "P1", "property": "magnetic ground state among collinear orders", "method": {"name": "r²SCAN+U (U = 1.4 eV on Ti)", "program": "dft", "known_error": "On oxides and halides with a U in our tests, it told rightly whether a magnet has a net moment or is an antiferromagnet in 158 of 184, missed measured ordered moments by 0.3 μB on average, and gave an order to 10 of 11 that really have none."}, "notes": ["The moments are spins alone, and a site's is that within a sphere whose radius is about 0.4 of its atom's shortest bond.", "A label such as Ti7 counts that element's sites, in the structure's order.", "A U can give moments to a compound with one d electron that really has none, as it does the metal SrVO₃, and VO₂, whose ions really pair.", "With a U, an order of the d orbitals can distort a crystal far more than it really does."], "caution": "Some of these results are doubtful; see the notes after them.", "structure": {"cell": {"a": 5.651, "b": 6.948, "c": 7.138, "alpha": 63.92, "beta": 71.25, "gamma": 75.47}, "sites": [["Ti", "1a", 0, 0, 0], ["Ti", "1a", 0.0019, 0.9982, 0.5052], ["Ti", "1a", 0.4323, 0.7323, 0.3201], ["Ti", "1a", 0.4498, 0.7482, 0.8139], ["Ti", "1a", 0.5157, 0.2787, 0.6556], ["Ti", "1a", 0.5365, 0.2651, 0.1543], ["Ti", "1a", 0.8978, 0.4734, 0.6713], ["Ti", "1a", 0.9143, 0.467, 0.1715], ["O", "1a", 0.0903, 0.701, 0.4903], ["O", "1a", 0.1259, 0.8873, 0.7602], ["O", "1a", 0.176, 0.2583, 0.7915], ["O", "1a", 0.2561, 0.4642, 0.0498], ["O", "1a", 0.3323, 0.8284, 0.0657], ["O", "1a", 0.3738, 0.0242, 0.3201], ["O", "1a", 0.5115, 0.4273, 0.3369], ["O", "1a", 0.5412, 0.5962, 0.6147], ["O", "1a", 0.6303, 0.9782, 0.6531], ["O", "1a", 0.6876, 0.2038, 0.8976], ["O", "1a", 0.7431, 0.5399, 0.9384], ["O", "1a", 0.802, 0.7434, 0.1792], ["O", "1a", 0.8828, 0.1532, 0.2176], ["O", "1a", 0.9146, 0.3208, 0.4752]], "relaxed_in": "r²SCAN+U (U = 1.4 eV on Ti)", "starting_structure": "a measured one from the Crystallography Open Database"}, "values": {"magnetic_order": "antiferromagnetic", "kind_of_order_is_decided_in_this_method": true, "net_moment_μB_per_formula_unit": 0.0, "site_moments_μB": {"Ti7": [0.51, -0.51], "Ti6": [0.04, -0.04], "Ti5": [0.56, -0.56], "Ti1": [0.61, -0.61], "Ti4": [0.1, -0.1], "Ti2": [0.6, -0.6], "Ti3": [0.07, -0.07]}, "list_of_orders": [{"order": "the ground state's order (spins opposed in all of the Ti5–Ti7 pairs at 2.88 Å, none of the Ti2–Ti5 pairs at 3.11 Å, all of the Ti1–Ti7 pairs at 3.13 Å, none of the Ti5–Ti7 pairs at 3.40 Å, none of the Ti2–Ti7 pairs at 3.45 Å, all of the Ti1–Ti5 pairs at 3.51 Å, all of the Ti1–Ti2 pairs at 3.60 Å, all of the Ti2–Ti7 pairs at 3.83 Å and none of the Ti1–Ti5 pairs at 3.83 Å)", "energy_meV_per_magnetic_atom": -0.7}, {"order": "parallel spins", "energy_meV_per_magnetic_atom": 0}, {"order": "spins opposed in all of the Ti5–Ti7 pairs at 2.88 Å, none of the Ti2–Ti5 pairs at 3.11 Å, all of the Ti1–Ti7 pairs at 3.13 Å, all of the Ti5–Ti7 pairs at 3.40 Å, none of the Ti2–Ti7 pairs at 3.45 Å, none of the Ti1–Ti5 pairs at 3.51 Å, none of the Ti1–Ti2 pairs at 3.60 Å, all of the Ti2–Ti7 pairs at 3.83 Å and none of the Ti1–Ti5 pairs at 3.83 Å", "energy_meV_per_magnetic_atom": 0.2}]}, "ground_state": {"method": "r²SCAN+U", "program": "dft", "energy_above_hull_meV_per_atom": 0}, "notes_on_the_results": {"notes": ["By their coarse meshes of k-points, the list's energies can be several meV off.", "The crystal's relaxation began in space group P-1 with 22 atoms in the primitive cell, and didn't keep that symmetry.", "Learned potentials relaxed some other structures of this formula and put them higher, and DFT didn't calculate them, so one may still be lower.", "Spins are opposed in all of the Ti5–Ti7 pairs at 2.87 Å and in none of the Ti2–Ti5 pairs at 3.12 Å.", "This is the lowest state found from 37 collinear starts. The list's distances and energies, per magnetic atom, are from rougher runs with fewer k-points, on the structure relaxed from parallel spins. With the two compared states relaxed and with the full k-points, this state lies 1.4 meV per magnetic atom below parallel spins. The list leaves out further states, from +1.4 up. The atoms that count as magnetic here are half of the Ti.", "The electrons with a U may settle in several states, and this is the lowest that a search found in this cell. The orbitals with a U have less symmetry than the starting structure, and the atoms were free to follow."]}}